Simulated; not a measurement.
{"material": "amorphous TeO₂", "defect": "interstitial H", "method": "These results are calculated by density functional theory, in the hybrid HSE06 unless a key names another functional. The film is modelled by 6 periodic cells, with no surface, which were chosen from 8 for a low energy and a wide gap. First the learned potential PET-MAD-S 1.6 quenched them from the melt at about 50 K/ps, with springs to keep hot anions from pairing. r²SCAN then aged each by keeping whichever of over 100 local disturbances lowered it, and r²SCAN+rVV10 relaxed it to zero stress. Plain r²SCAN then relaxed its atoms once more. Each site is a random hollow of a cell. The film only relaxes about the defect, and isn't melted or annealed with it, so an impurity that was there during growth may be bonded otherwise. The search can move the defect by a bond or more, and to another place at each charge. Our plane-wave PAW DFT code relaxed each charge at fixed volume and spin, first in r²SCAN (500 eV) from distorted starts and from the neighbouring charges' structures, and then in HSE06 (450 eV) from the best of those, at Γ. Spin–orbit coupling and zero-point motion are left out. Charged cells have Kumagai and Oba's correction, and vertical levels that of Gake et al., both in our own code, with the film's dielectric constants from perturbation theory in r²SCAN, at Γ in one to three of its cells.", "known_error": "In our tests, mostly on vacancies, H and main-group guests in oxides and nitrides, a site's thermodynamic level in HSE06 moved by 0.05 eV in VASP at the same structures (root mean square), by 0.2 in a cell four times as large, and by 0.2 with 60% more starts, which moved a mean of six sites by 0.1. Most hardly moved, and a few by 1 eV or more. Those starts moved HSE06's vertical levels by 0.4 eV, and formation energies in both HSE06 and r²SCAN by 0.2, apart from two sites in Si₃N₄. Where we compared them, HSE06's gaps of such cells lay from about 1.5 eV under measured ones (SiO₂ and AlN) to about 1 over (Nb₂O₅), so whether a level near an edge is in a real film's gap isn't settled.", "check_against_measurements": "In HSE06, eleven vertical levels in amorphous oxides were 0.9 eV from measured absorption, photoemission and detrapping energies (root mean square), which misses our bar of 0.6, though an absorption also has the attraction that these leave out. The error in a change was 1.2 eV, against 2.1 for predicting none. HSE06's thermodynamic levels in two silicate glasses failed against redox potentials in melts: under 80% of pairs were in order, and changes were worse than predicting none. A melt compensates each charge and these cells don't, and the errors follow the defect's charge, by about 1 eV for each unit.", "definitions": "A level is the Fermi level at which two relaxed charges are equal in energy, whatever barrier lies between them. A vertical level keeps the atoms of its first charge, and has no attraction between electron and hole. Each method's edges are its own highest filled and lowest empty levels of the same cell with nothing added. They can be tail states, and they and the film's own traps can lie on the miscoordinated atoms that a fast quench leaves. U is the level at which a charge gains an electron less that at which it loses one. It is given only at sites where every carrier is on or beside the defect, so its mean needn't be the difference of the mean levels. A carrier counts as spread if under about half of it lies in a sphere of 15 atoms' volume. So small a cell can't hold a shallow, hydrogen-like state. A state with no unpaired electron is spin-restricted. Each method has its own state of each charge, which is the lowest that it found, except that one with a spread carrier has to be 0.7 eV lower to count, and one with a carrier trapped elsewhere 0.5 eV. Charges that weren't tried can be lower, as the film itself can trap further carriers. A bond is any contact within 0.45 Å of the covalent radii's sum that no third atom bridges at over 80°. Formation energies have the Fermi level at the method's own valence edge, and exchange atoms with H₂ molecules. They leave out what the glass itself gained, where undoing the defect shows a gain. An atom's spin or share is that in its Voronoi cell.", "charges_tried": ["+1", "0", "−1"], "site": "5 of 6", "place_angstrom": [8.26, 1.56, 0.69], "the_host_cells_atoms_by_number_of_bonds_in_r2scan": {"O": {"1": 1, "2": 65, "3": 2}, "Te": {"3": 4, "4": 25, "5": 5}}, "structure_before_relaxing_made_from_the_r2scan_host": {"lattice_angstrom": [[12.574, 0.032, -0.291], [0.032, 11.665, -0.038], [-0.258, -0.028, 11.181]], "positions_angstrom": {"O1": [0.52, 10.68, 10.92], "O2": [9.91, 9.44, 11.04], "O3": [12.0, 6.35, 7.0], "O4": [8.89, 9.52, 8.34], "O5": [4.93, 3.18, 3.25], "O6": [6.46, -0.12, 7.55], "O7": [4.6, 9.56, 8.52], "O8": [0.68, 1.21, 1.85], "O9": [9.01, 0.64, 2.84], "O10": [11.09, 11.69, 1.12], "O11": [9.61, 11.72, 9.86], "O12": [6.36, 7.55, 6.19], "O13": [-0.22, 10.76, 5.29], "O14": [4.66, 12.08, 9.46], "O15": [1.42, 6.63, 9.07], "O16": [10.98, 7.54, 3.97], "O17": [11.36, 1.47, 5.53], "O18": [5.61, 6.87, 1.09], "O19": [7.03, 4.69, 2.58], "O20": [1.68, 0.6, 4.21], "O21": [7.21, 0.38, 4.92], "O22": [8.12, 9.42, 5.86], "O23": [4.59, 0.65, 3.87], "O24": [3.28, 0.11, 6.55], "O25": [2.53, 8.53, 4.22], "O26": [6.28, 4.88, 5.24], "O27": [0.02, 3.37, 7.54], "O28": [4.79, 9.3, 2.68], "O29": [5.61, 9.98, 0.07], "O30": [5.69, 5.47, 7.79], "O31": [7.09, 2.93, 7.93], "O32": [1.32, 0.84, 9.11], "O33": [3.72, 7.37, 7.41], "O34": [8.34, 7.42, 3.87], "O35": [7.58, 5.13, 9.59], "O36": [7.89, 8.66, 1.48], "O37": [6.65, 11.11, 2.4], "O38": [5.49, 1.29, 0.87], "O39": [0.52, 7.61, 2.52], "O40": [2.51, 8.98, 1.06], "O41": [3.1, 2.18, 10.62], "O42": [5.11, 4.01, 11.7], "O43": [0.84, 6.34, 4.96], "O44": [9.68, 4.63, 2.77], "O45": [0.65, 10.22, 2.67], "O46": [10.0, 9.7, 2.61], "O47": [5.34, 10.16, 5.55], "O48": [10.81, 9.16, 6.41], "O49": [1.93, 9.74, 8.71], "O50": [10.05, 4.81, 7.82], "O51": [2.04, 5.76, 11.63], "O52": [7.14, 1.06, 10.08], "O53": [2.51, 4.11, 2.59], "O54": [10.71, 2.78, 1.19], "O55": [10.77, 4.08, 5.16], "O56": [1.33, 8.16, 6.81], "O57": [4.98, 7.26, 4.18], "O58": [8.3, 6.22, 0.66], "O59": [10.3, 7.45, 8.75], "O60": [10.53, 5.27, -0.52], "O61": [3.19, 4.52, 9.29], "O62": [9.31, 2.81, 9.74], "O63": [8.18, 2.91, 4.42], "O64": [10.93, 11.56, 7.61], "O65": [2.87, 2.57, 7.71], "O66": [3.0, 2.61, 5.1], "O67": [12.52, 3.76, 3.04], "O68": [0.62, 3.38, 0.46], "Te69": [6.67, 8.85, 4.73], "Te70": [9.38, 10.82, 1.13], "Te71": [9.65, 7.74, 2.56], "Te72": [0.66, 9.06, 1.11], "Te73": [5.09, 2.16, 10.44], "Te74": [8.06, 4.77, 4.2], "Te75": [10.74, 3.15, 3.32], "Te76": [2.0, 1.42, 6.29], "Te77": [3.09, 9.16, 7.18], "Te78": [2.12, -0.57, 10.08], "Te79": [0.92, 4.69, 1.84], "Te80": [2.96, 6.22, 10.08], "Te81": [5.95, 10.69, 9.18], "Te82": [5.45, 0.39, 5.89], "Te83": [9.3, 8.22, 6.93], "Te84": [7.28, 1.23, 3.2], "Te85": [7.06, 7.59, 0.18], "Te86": [10.67, 11.23, 5.78], "Te87": [1.27, 6.26, 6.94], "Te88": [11.96, 1.75, 0.25], "Te89": [10.88, 2.98, 6.72], "Te90": [5.0, 6.13, 6.02], "Te91": [8.67, 4.44, 11.09], "Te92": [3.6, 7.85, 2.86], "Te93": [8.45, 1.45, 8.8], "Te94": [0.02, 11.86, 3.44], "Te95": [11.26, 5.83, 8.82], "Te96": [3.37, 2.03, 3.28], "Te97": [0.31, 8.09, 4.4], "Te98": [7.46, 4.74, 7.73], "Te99": [5.14, 4.82, 2.17], "Te100": [10.5, 10.14, 9.27], "Te101": [1.91, 2.93, 9.31], "Te102": [4.96, 10.93, 1.55], "H103": [8.26, 1.56, 0.69]}}, "gap_in_hse06_ev": 3.88, "gap_in_r2scan_ev": 3.06, "levels": [{"charges": "+1/0", "above_valence_edge_in_hse06_ev": 3.15, "below_conduction_edge_in_hse06_ev": 0.73, "above_valence_edge_in_r2scan_ev": 2.59, "notes_on_hse06": ["Here the spin changes on the atoms beside the H, and hardly on the H itself."]}, {"charges": "0/−1", "above_valence_edge_in_hse06_ev": 1.91, "below_conduction_edge_in_hse06_ev": 1.97, "above_valence_edge_in_r2scan_ev": 1.38, "notes_on_hse06": ["Here the spin changes on the atoms beside the H, and hardly on the H itself."]}, {"charges": "+1/−1", "above_valence_edge_in_hse06_ev": 2.53, "below_conduction_edge_in_hse06_ev": 1.35, "above_valence_edge_in_r2scan_ev": 1.98}], "vertical_levels": [{"from_charge": "0", "to_charge": "+1", "above_valence_edge_in_hse06_ev": 1.5, "below_conduction_edge_in_hse06_ev": 2.38}, {"from_charge": "0", "to_charge": "−1", "above_valence_edge_in_hse06_ev": 3.54, "below_conduction_edge_in_hse06_ev": 0.34}, {"from_charge": "−1", "to_charge": "0", "above_valence_edge_in_hse06_ev": 0.37, "below_conduction_edge_in_hse06_ev": 3.51}], "u_by_charge_in_hse06_ev": {"0": -1.24}, "states_in_hse06": [{"charge": "+1", "unpaired_electrons": 0, "carriers": "on or beside the defect", "lowest_of_the_charges_tried_at_fermi_levels": "below 2.53 eV", "formation_energy_in_hse06_ev": -2.85, "formation_energy_in_r2scan_ev": -2.3, "correction_included_in_hse06_ev": -0.02, "bonds_of_the_added_H": "O at 0.96 Å", "unpaired_electrons_tried_in_either_method": [0], "starts": {"HSE06": 1, "r²SCAN": 34}, "largest_force_ev_per_angstrom": 0.033, "relaxed_positions_of_atoms_that_moved_over_0.15_angstrom": {"O2": [9.6, 9.27, 11.04], "O3": [11.96, 6.53, 7.27], "O4": [9.03, 8.66, 8.31], "O5": [4.89, 2.99, 3.21], "O7": [4.73, 9.67, 8.53], "O10": [11.04, 11.59, 0.84], "O11": [9.13, 11.23, 9.42], "O13": [-0.25, 11.02, 5.32], "O14": [4.81, 12.18, 9.45], "O16": [10.44, 8.12, 4.4], "O17": [11.32, 1.77, 5.27], "O18": [5.45, 7.11, 1.23], "O19": [7.03, 4.46, 2.7], "O20": [1.57, 0.73, 4.18], "O22": [8.15, 9.37, 5.71], "O23": [4.49, 0.52, 3.83], "O24": [3.16, 0.03, 6.45], "O26": [5.96, 4.86, 5.07], "O27": [0.19, 3.69, 7.08], "O28": [4.55, 9.47, 2.71], "O29": [5.76, 9.81, 0.2], "O31": [8.04, 4.36, 6.73], "O32": [1.45, 0.76, 9.16], "O33": [3.83, 7.4, 7.64], "O34": [8.0, 7.37, 3.91], "O35": [7.71, 4.65, 9.64], "O36": [7.82, 8.73, 1.67], "O38": [5.79, 1.31, 0.75], "O39": [0.28, 7.7, 2.68], "O40": [2.36, 8.81, 1.14], "O43": [0.61, 6.43, 5.06], "O44": [9.87, 4.87, 2.29], "O48": [10.76, 9.61, 6.58], "O49": [2.06, 9.64, 8.79], "O50": [9.91, 5.41, 8.16], "O51": [2.15, 5.62, 11.63], "O52": [7.46, 1.5, 9.89], "O54": [10.75, 2.68, 1.04], "O55": [10.72, 4.37, 4.85], "O57": [4.91, 7.42, 4.18], "O58": [8.12, 6.34, 0.72], "O59": [11.24, 7.68, 9.68], "O60": [10.52, 5.46, -0.3], "O62": [10.17, 2.22, 9.59], "O63": [8.1, 2.78, 4.55], "O64": [10.82, 12.12, 7.47], "O67": [12.51, 3.69, 2.89], "Te69": [6.54, 8.74, 4.62], "Te71": [9.43, 7.84, 2.73], "Te72": [0.54, 9.09, 1.2], "Te73": [5.14, 2.31, 10.46], "Te74": [7.8, 4.62, 4.65], "Te75": [10.67, 3.35, 3.05], "Te77": [3.21, 9.15, 7.28], "Te81": [6.08, 10.85, 9.05], "Te82": [5.36, 0.31, 5.77], "Te83": [9.55, 8.22, 6.23], "Te85": [6.85, 7.88, 0.31], "Te86": [10.63, 11.49, 5.71], "Te88": [12.02, 1.73, 0.08], "Te89": [11.02, 3.3, 6.38], "Te90": [4.99, 6.12, 6.28], "Te91": [8.69, 4.68, 11.49], "Te93": [9.05, 1.23, 8.55], "Te95": [11.39, 5.9, 9.19], "Te97": [0.55, 8.24, 4.5], "Te98": [7.87, 5.66, 8.08], "Te99": [5.2, 4.65, 2.31], "Te100": [10.35, 9.53, 9.3], "H103": [8.07, 1.4, -0.4]}}, {"charge": "0", "unpaired_electrons": 1, "carriers": "on or beside the defect", "formation_energy_in_hse06_ev": 0.31, "formation_energy_in_r2scan_ev": 0.29, "bonds_of_the_added_H": "O at 0.98 Å", "atoms_with_most_spin": [{"atom": "Te98", "spin": 0.46, "from_the_added_atom_angstrom": 2.5, "bonds": "O at 1.98, O at 1.98, O at 2.04, O at 2.24 Å"}], "other_minima": [{"uncorrected_energy_over_this_in_hse06_ev": -0.24, "unpaired_electrons": 1, "carriers": "some trapped elsewhere in the film"}], "unpaired_electrons_tried_in_either_method": [1], "starts": {"HSE06": 2, "r²SCAN": 33}, "largest_force_ev_per_angstrom": 0.021, "relaxed_positions_of_atoms_that_moved_over_0.15_angstrom": {"O19": [7.05, 4.54, 2.52], "O26": [6.04, 5.0, 4.88], "O30": [5.84, 5.39, 7.6], "O31": [7.68, 3.18, 7.47], "O33": [3.72, 7.39, 7.62], "O35": [7.52, 4.62, 9.53], "O52": [7.21, 1.21, 9.98], "O57": [4.93, 7.5, 4.22], "O58": [8.23, 6.15, 0.52], "O62": [9.54, 2.72, 9.8], "O63": [8.05, 2.93, 4.6], "Te93": [8.65, 1.4, 8.85], "Te98": [7.81, 5.21, 7.67], "H103": [7.72, 2.96, 6.51]}}, {"charge": "−1", "unpaired_electrons": 0, "lowest_of_the_charges_tried_at_fermi_levels": "above 2.53 eV", "formation_energy_in_hse06_ev": 2.21, "formation_energy_in_r2scan_ev": 1.67, "correction_included_in_hse06_ev": 0.07, "bonds_of_the_added_H": "O at 0.99 Å", "shortest_new_or_shortened_unbridged_contacts_between_the_films_cations": ["Te74–Te98 at 3.15 Å"], "unpaired_electrons_tried_in_either_method": [0], "starts": {"HSE06": 1, "r²SCAN": 25}, "largest_force_ev_per_angstrom": 0.039, "relaxed_positions_of_atoms_that_moved_over_0.15_angstrom": {"O1": [0.59, 10.52, 10.91], "O3": [12.1, 6.32, 7.14], "O6": [6.38, 0.01, 7.49], "O7": [4.85, 9.55, 8.51], "O10": [11.16, 11.55, 1.06], "O16": [11.08, 7.53, 4.09], "O17": [11.27, 1.6, 5.37], "O18": [5.47, 7.23, 1.09], "O19": [7.22, 3.81, 1.91], "O24": [3.29, 0.03, 6.41], "O26": [6.33, 5.2, 4.75], "O27": [0.22, 3.34, 7.3], "O28": [4.72, 9.44, 2.7], "O30": [5.89, 5.31, 7.54], "O31": [7.73, 3.32, 7.78], "O32": [1.37, 0.6, 9.05], "O33": [3.93, 7.32, 7.48], "O34": [8.46, 7.47, 4.07], "O35": [7.32, 4.83, 9.95], "O36": [7.93, 8.78, 1.59], "O41": [3.0, 2.04, 10.59], "O42": [4.58, 3.99, 11.67], "O44": [10.4, 5.09, 2.35], "O46": [10.17, 9.61, 2.59], "O48": [10.77, 9.29, 6.34], "O49": [2.2, 9.56, 8.87], "O50": [10.07, 4.94, 8.0], "O51": [1.77, 5.67, 11.7], "O52": [7.13, 1.32, 9.95], "O53": [2.44, 3.99, 2.69], "O54": [10.65, 2.52, 1.36], "O55": [10.76, 4.26, 5.19], "O56": [1.51, 8.12, 6.88], "O57": [4.99, 7.51, 4.26], "O58": [7.99, 6.26, 0.97], "O59": [10.45, 7.7, 8.67], "O60": [10.16, 5.86, -0.6], "O61": [2.93, 4.35, 9.3], "O62": [9.56, 2.81, 9.95], "O63": [8.01, 3.01, 5.21], "O65": [2.83, 2.4, 7.7], "O67": [12.5, 3.44, 3.12], "O68": [0.41, 3.43, 0.56], "Te70": [9.45, 10.68, 1.16], "Te71": [9.76, 7.63, 2.74], "Te73": [4.96, 2.26, 10.46], "Te74": [8.24, 4.94, 4.95], "Te75": [10.6, 3.47, 3.2], "Te77": [3.29, 9.08, 7.29], "Te79": [0.85, 4.6, 2.02], "Te80": [2.88, 5.98, 10.26], "Te81": [6.06, 10.86, 9.14], "Te85": [7.0, 7.82, 0.3], "Te89": [11.02, 3.05, 6.62], "Te91": [8.64, 4.71, 11.39], "Te93": [8.63, 1.65, 8.89], "Te95": [11.22, 6.03, 8.98], "Te97": [0.46, 8.08, 4.47], "Te98": [7.77, 5.17, 8.06], "Te99": [5.58, 4.58, 2.12], "Te101": [1.8, 2.7, 9.24], "H103": [7.79, 2.9, 6.16]}}]}